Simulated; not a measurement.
{"formula": "Ni7GeSb2P2", "space_group": "I4/mmm", "property": "orbital make-up of the electronic states", "method": {"name": "r²SCAN, with Löwdin's projections of the states", "program": "our DFT code", "known_error": "In our tests on 61 crystals, our DFT code and VASP agreed within 0.05 eV on a centre and 1 point on a share nine times in ten, but another choice of orbitals often changes a share by 10 to 60% of itself, and typically moves a centre by 0.1 eV, or by 0.3 for an early metal's d and 0.7 for a metal's p."}, "notes": ["Our DFT code projects the states on free atoms' orbitals, made orthogonal by Löwdin's method, and our own script averages over energy, so counts and shares are approximate.", "A shell's centre is the mean energy of the middle 80% of its filled states, over all its element's atoms, and its marks are the means around their 10% and 90% points. Its count includes its share of the bonds, so a formally empty shell has one too.", "Energies are from the Fermi level, and states are counted down to −12 eV, or −17 for Ge 4s, Ge 4p, Sb 5s, Sb 5p and P 3p. A shell may have gaps between its marks, so its centre is a mean and needn't be a level. Weight in a distant band can pull a mark far out, and the centre too.", "Densities of states are of both spins, and are converged to about 5%, except beside narrow peaks and in dips. Those at the Fermi level are averaged over about 0.1 eV, so beside a steep edge they take in its tail.", "The rest of the states lies in shells that aren't named, such as most elements' outer s, or in no orbital, as between the atoms. Most metals' empty p shells aren't projected on, so their neighbours' counts and shares take in part of that weight.", "These states are calculated without spin–orbit coupling, which would split Sb 5p."], "values": {"filled_shells": {"Ni 3d": {"electrons_per_atom": 8.9, "centre_eV": -2.41, "lower_mark_eV": -4.4, "upper_mark_eV": -1.1}, "Ge 4s": {"electrons_per_atom": 1.5, "centre_eV": -10.07, "lower_mark_eV": -11.6, "upper_mark_eV": -3.9}, "Ge 4p": {"electrons_per_atom": 3.2, "centre_eV": -4.96, "lower_mark_eV": -7.1, "upper_mark_eV": -2.0}, "Sb 5s": {"electrons_per_atom": 1.8, "centre_eV": -9.63, "lower_mark_eV": -12.2, "upper_mark_eV": -3.9}, "Sb 5p": {"electrons_per_atom": 3.3, "centre_eV": -3.84, "lower_mark_eV": -7.7, "upper_mark_eV": -1.0}, "P 3p": {"electrons_per_atom": 3.7, "centre_eV": -4.33, "lower_mark_eV": -6.3, "upper_mark_eV": -1.2}}, "states_at_the_fermi_level_per_eV_per_atom": 0.41, "mean_states_per_eV_per_atom_in_ranges_from_the_fermi_level": {"−1.5 to 0 eV": 0.88, "−0.3 to 0 eV": 0.31, "0 to 0.3 eV": 0.51, "0 to 1.5 eV": 0.49}, "shares_at_the_fermi_level_percent": {"Ni 3d": 59, "Sb 5p": 14, "P 3p": 12, "Ge 4p": 5, "Sb 5s": 3, "the rest": 7}, "states_at_the_fermi_level_per_eV_per_atom_of_its_element": {"Ni 3d": 0.41, "Ge 4s": 0.022, "Ge 4p": 0.25, "Sb 5s": 0.079, "Sb 5p": 0.34, "P 3p": 0.3}}, "structure": {"cell": {"a": 3.573, "c": 27.168}, "sites": [["Ni", "2a", 0, 0, 0], ["Ni", "4e", 0, 0, 0.1925], ["Ni", "8g", 0, 0.5, 0.0654], ["Ge", "2b", 0, 0, 0.5], ["Sb", "4e", 0, 0, 0.2892], ["P", "4e", 0, 0, 0.1124]], "relaxed_in": "r²SCAN", "starting_structure": "a calculated one from the Alexandria database"}, "ground_state": {"method": "r²SCAN", "program": "our DFT code", "energy_above_hull_meV_per_atom": 87, "magnetic_order": "none"}, "notes_on_the_results": {"notes": ["Within 1.5 eV of the Fermi level the density of states, per eV and atom and averaged over about 0.1 eV, is highest (2.01) at the lower end of that range. Within 1.5 eV of the Fermi level it is lowest (0.28) at −0.35 eV."]}, "run_times": {"this_property": ["Our DFT code, r²SCAN single point with density of states (12 atoms, 10×10×10 k-mesh, 19×19×19 k-mesh for the density of states): 61 s on 16 vCPUs (Intel Xeon)."]}}